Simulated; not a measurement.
{"formula": "AlC4N2H4Br3", "space_group": "C2/c", "property": "Bader charges", "method": {"name": "r²SCAN+rVV10, with Bader's analysis of the density", "program": "our DFT code", "known_error": "In our tests on over 100 crystals, our DFT code's and VASP's mean charges of an element differed by 0.01 e in the median, and by about 0.3 e at most, in perchlorates, where our DFT code's match a calculation with all the electrons."}, "notes": ["A Bader charge is not an oxidation state: in a salt it's usually smaller, and in an alloy it also counts how the atoms share the space.", "Our own script averages the atoms' charges, and gives any maximum of the density on a bond between two like atoms of a non-metal or metalloid to those atoms.", "The remaining notes are on the crystal's structure and ground state.", "The gap in r²SCAN+rVV10 is typically 20 to 30% too narrow, by our tests."], "values": {"mean_charges_e": {"Al": 2.42, "C": 0.55, "N": -1.44, "H": 0.14, "Br": -0.77}, "mean_basin_volumes_Å3": {"Al": 4.7, "C": 9.6, "N": 13.1, "H": 5.4, "Br": 39.7}}, "structure": {"cell": {"a": 11.09, "b": 6.696, "c": 11.673, "beta": 103.91}, "sites": [["Al", "4e", 0, 0.2142, 0.25], ["C", "8f", 0.1691, 0.0998, 0.4857], ["C", "8f", 0.2361, 0.384, 0.4131], ["N", "8f", 0.1548, 0.2331, 0.3981], ["H", "8f", 0.1051, 0.0245, 0.9746], ["H", "8f", 0.2258, 0.4943, 0.3438], ["Br", "4e", 0, 0.8666, 0.25], ["Br", "8f", 0.1141, 0.3655, 0.1291]], "relaxed_in": "r²SCAN+rVV10", "starting_structure": "a measured one from the Crystallography Open Database"}, "ground_state": {"method": "r²SCAN+rVV10", "program": "our DFT code", "energy_above_hull_meV_per_atom": 199, "magnetic_order": "none"}, "run_times": {"this_property": ["Our DFT code, r²SCAN+rVV10 single point with Bader charges (28 atoms, 108 k-points): 18 s on 16 vCPUs (AMD EPYC)."]}}